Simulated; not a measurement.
{"formula": "CoRh2Ga3", "space_group": "P4/mmm", "property": "plasma frequency and Fermi velocity", "method": {"name": "r²SCAN", "program": "The DFT code and BoltzTraP2 26.3.1", "known_error": "In our tests on 28 metals, its plasma frequencies missed the measured ones by 13% in the median and were mostly too high, most of all in the magnets Fe and FeSn, at 1.7 and 2.6 times the measured."}, "notes": ["BoltzTraP2 interpolated the bands from 4048 irreducible k-points. The sums over the Fermi surface are at 300 K, without spin–orbit coupling, averaged over magnetic domains. The plasma frequency is Drude's, unscreened. All electrons are taken to have one mean free path λ, which isn't calculated. Correlations that make electrons heavier are left out.", "These are the figures of the magnetic order that is given, and can change much with that order.", "The remaining notes are on the crystal's structure and ground state.", "r²SCAN puts the magnetic metals Cr, Fe and Co too low in energy beside many of their compounds, so one that has been made can seem unstable, most of all where that element is among its competing phases.", "r²SCAN can give a metal moments that are too large, or that the real one lacks, and can choose the wrong order."], "caution": "The crystal's structure or ground state is in some doubt; see the notes after the results.", "structure": {"cell": {"a": 2.955, "c": 8.912}, "sites": [["Co", "1a", 0, 0, 0], ["Rh", "2g", 0, 0, 0.3291], ["Ga", "1d", 0.5, 0.5, 0.5], ["Ga", "2h", 0.5, 0.5, 0.155]], "relaxed_in": "r²SCAN", "starting_structure": "a calculated one from the Alexandria database"}, "values": {"plasma_frequency_eV": 4.03, "rms_fermi_velocity_1e5_m_per_s": 5.42, "resistivity_times_mean_free_path_1e-16_ohm_m2": 18.5, "lowest_plasma_frequency_eV": 3.97, "highest_plasma_frequency_eV": 4.05, "resistivity_times_mean_free_path_along_best_axis_1e-16_ohm_m2": 18.0, "resistivity_times_mean_free_path_along_worst_axis_1e-16_ohm_m2": 19.7}, "ground_state": {"method": "r²SCAN", "program": "dft", "energy_above_hull_meV_per_atom": 2, "magnetic_order": "antiferromagnetic", "kind_of_order_is_decided_in_this_method": false}, "notes_on_the_results": {"notes": ["The plasma frequency is 4.05 eV in the ab plane and 3.97 along c, with a root mean square of 4.03. On their own k-mesh, these sums have 0.27 states per eV and atom at the Fermi level.", "The resistivity times λ is 18.0 × 10⁻¹⁶ Ω m² in the ab plane and 19.7 along c, with a harmonic mean of 18.5.", "The remaining notes are on the crystal's structure and ground state.", "The magnetic order is undecided, since the lowest states are too close to rank with confidence.", "In its magnetic order, a distortion strains the crystal by up to 0.3%, which is averaged out in the structure that is given."]}, "run_times": {"this_property": ["r²SCAN single point with band energies, 17 runs (12 atoms, 576 k-points, spin-polarised): from 28 s (bands at 99 k-points) to 53 s (bands at 578 k-points) on 16 vCPUs, summing to 12 min.", "BoltzTraP2, band interpolation and Boltzmann transport, 4 runs (12 atoms, 14 bands): from 8 s (99 irreducible k-points) to 23 s (1,518 irreducible k-points) on 4 vCPUs (AMD EPYC), summing to 50 s.", "BoltzTraP2, band interpolation and Boltzmann transport (12 atoms, 14 bands, 4,048 irreducible k-points): 91 s on 32 vCPUs (AMD EPYC).", "Together these used 4.1 vCPU-hours."]}}